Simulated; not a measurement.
{"formula": "CaAc2HfO6", "space_group": "P2_1/c", "property": "electric field gradients and quadrupole couplings", "method": {"name": "r²SCAN", "program": "dft", "known_error": "In our tests on 74 crystals, 83 quadrupole couplings of various elements lay typically 10% from the measured ones, and within 25% four times in five, though small ones can be far off."}, "notes": ["The gradients are for atoms at rest. Vzz is the tensor's principal value of largest size. A coupling is the size of eQVzz/h, for the isotope's tabulated quadrupole moment Q (Stone, IAEA, INDC(NDS)-0833, 2021). A site's number counts its element's sites in the structure's order.", "Spin–orbit coupling is left out, which can move the gradients at and beside Hf. In our tests it moved some heavy elements' by next to nothing, and Bi's in Bi₂Se₃ by over half.", "We haven't compared a gradient at Ac with measurement, so the known error doesn't cover it.", "The remaining notes are on the crystal's structure and ground state.", "The gap in r²SCAN is typically 20 to 30% too narrow, by our tests."], "caution": "Some of these results are doubtful; see the notes after them.", "values": {"sites": {"Ca": {"Vzz_1e21_V_per_m2": 0.61, "asymmetry": 0.58, "isotope": "43Ca", "quadrupole_coupling_size_MHz": 0.606, "highest_NQR_line_MHz": 0.125}, "Ac": {"Vzz_1e21_V_per_m2": -27.9, "asymmetry": 0.17}, "Hf": {"Vzz_1e21_V_per_m2": 5.29, "asymmetry": 0.88, "isotope": "177Hf", "quadrupole_coupling_size_MHz": 431, "highest_NQR_line_MHz": 84.8}, "O1": {"Vzz_1e21_V_per_m2": 2.21, "asymmetry": 0.3, "Vzz_axis": "at 87° to its shortest bond (to Hf)", "isotope": "17O", "quadrupole_coupling_size_MHz": 1.37, "highest_NQR_line_MHz": 0.403}, "O2": {"Vzz_1e21_V_per_m2": 2.06, "asymmetry": 0.14, "Vzz_axis": "at 86° to its shortest bond (to Hf)", "isotope": "17O", "quadrupole_coupling_size_MHz": 1.27, "highest_NQR_line_MHz": 0.38}, "O3": {"Vzz_1e21_V_per_m2": 0.81, "asymmetry": 0.71, "Vzz_axis": "at 88° to its shortest bond (to Hf)", "isotope": "17O", "quadrupole_coupling_size_MHz": 0.503, "highest_NQR_line_MHz": 0.14}}}, "structure": {"cell": {"a": 5.919, "b": 6.07, "c": 10.313, "beta": 125.04}, "sites": [["Ca", "2a", 0, 0, 0], ["Ac", "4e", 0.2368, 0.0462, 0.7485], ["Hf", "2d", 0.5, 0, 0.5], ["O", "4e", 0.1648, 0.1898, 0.4489], ["O", "4e", 0.2536, 0.7171, 0.4411], ["O", "4e", 0.3674, 0.0403, 0.2645]], "relaxed_in": "r²SCAN", "starting_structure": "a calculated one from the Alexandria database"}, "ground_state": {"method": "r²SCAN", "program": "dft", "energy_above_hull_meV_per_atom": 0, "magnetic_order": "none"}, "notes_on_the_results": {"notes": ["By Löwdin's projections, O1's p orbital along the axis of Vzz holds 1.62 electrons, and the two across it 1.66 each on average; O2's p orbital along the axis of Vzz holds 1.63 electrons, and the two across it 1.66 each on average; O3's p orbital along the axis of Vzz holds 1.64 electrons, and the two across it 1.65 each on average. These counts move charge from anions to cations, so they compare only between sites with like neighbours, and to about 0.03 electron. In our tests an imbalance of under 0.2 electron followed the gradient poorly.", "Where the asymmetry is near 1, Vzz's sign and axis say little."]}, "run_times": {"this_property": ["r²SCAN single point with electric field gradients (20 atoms, 140 k-points): 22 s on 16 vCPUs (Intel Xeon).", "r²SCAN single point (20 atoms, 140 k-points): 42 s on 16 vCPUs (Intel Xeon).", "Together these used 17 vCPU-minutes."]}}